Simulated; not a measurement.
{"formula": "Mg", "space_group": "P6_3/mmc", "property": "relaxed structure and ground state", "method": {"name": "PBE", "program": "dft", "in_general": "The crystal is relaxed with density functional theory in a plane-wave PAW code, using PBE, a GGA functional, with spin. DFT starts from a learned potential's guess (PET-MAD or PET-OMat) where that lies near the starting structure, and from the starting structure too where the guess goes far. A few collinear magnetic orders are tried wherever a moment survives, and the relaxation keeps the starting symmetry unless such an order lowers it. All this is at 0 K, for perfectly ordered crystals, without zero-point energy, spin–orbit coupling, a Hubbard U or long-range dispersion forces."}, "values": {"volume_Å3_per_atom": 22.95, "density_g_per_cm3": 1.76, "formation_energy_eV_per_atom": 0.0, "band_gap_eV": 0.0, "magnetic_order": "none"}, "structure": {"cell": {"a": 3.195, "c": 5.19}, "sites": [["Mg", "2c", "1/3", "2/3", 0.25]], "relaxed_in": "PBE", "starting_structure": "a measured one from the Crystallography Open Database", "before_relaxation": {"space_group": "P6_3/mmc", "cell": {"a": 3.209, "c": 5.21}, "sites": [["Mg", "2c", "1/3", "2/3", 0.25]]}}, "measured": ["Measured at 298 K: a = 3.209 Å and c = 5.210 Å (Straumanis, Journal of Applied Physics, 1949; COD 9012001). The relaxed volume is 1.2% smaller."], "notes_on_the_results": {"notes": ["Relaxed Mg: space group P6_3/mmc, 2 atoms in the primitive cell, 22.95 Å³ per atom, 1.76 g/cm³", "Neighbours: Mg has 12 Mg (6 at 3.18 and 6 at 3.20 Å) [anticuboctahedron].", "Formation energy: 0.000 eV per atom, from hcp Mg (space group P6_3/mmc).", "Magnetism: no moments survive from a start with parallel spins.", "Band gap (PBE): none, so it is a metal. The density of states at the Fermi level, averaged over about 0.1 eV, is 0.43 per eV per atom."]}, "run_times": {"this_calculation": ["PBE single point (2 atoms, 245 k-points, spin-polarised): 1 s on 4 vCPUs (AMD EPYC).", "PBE relaxation, 2 runs (2 atoms): 3 s (2,560 k-points, 4 steps) and 7 s (5,733 k-points, 5 steps) on 4 vCPUs (AMD EPYC).", "PBE single point with band energies (2 atoms, 1,152 k-points, bands at 356 k-points): 2 s on 4 vCPUs (AMD EPYC).", "Together these used 52 vCPU-seconds."]}}